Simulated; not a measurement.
{"formula": "BaSnB12", "space_group": "Fm-3m", "property": "electric field gradients and quadrupole couplings", "method": {"name": "r²SCAN", "program": "dft", "known_error": "In our tests on 74 crystals, 83 quadrupole couplings of various elements lay typically 10% from the measured ones, and within 25% four times in five, though small ones can be far off."}, "notes": ["The gradients are for atoms at rest. Vzz is the tensor's principal value of largest size. A coupling is the size of eQVzz/h, for the isotope's tabulated quadrupole moment Q (Stone, IAEA, INDC(NDS)-0833, 2021).", "Spin–orbit coupling is left out, which can move the gradients at and beside Sn. In our tests it moved some heavy elements' by next to nothing, and Bi's in Bi₂Se₃ by over half."], "values": {"sites": {"Ba": {"Vzz_1e21_V_per_m2": 0.0}, "Sn": {"Vzz_1e21_V_per_m2": 0.0}, "B": {"Vzz_1e21_V_per_m2": -1.13, "asymmetry": 0.1, "Vzz_axis": "along ⟨100⟩ (towards a neighbouring B)", "isotope": "11B", "quadrupole_coupling_size_MHz": 1.11, "highest_NQR_line_MHz": 0.554}}}, "structure": {"cell": {"a": 8.462}, "sites": [["Ba", "4a", 0, 0, 0], ["Sn", "4b", 0.5, 0.5, 0.5], ["B", "48g", 0.1021, 0.25, 0.25]], "relaxed_in": "r²SCAN", "starting_structure": "a calculated one from the Alexandria database"}, "ground_state": {"method": "r²SCAN", "program": "dft", "energy_above_hull_meV_per_atom": 103, "magnetic_order": "none"}, "notes_on_the_results": {"notes": ["Among the atoms of B, Vzz lies along 3 different directions.", "By Löwdin's projections, B's p orbital along the axis of Vzz holds 0.92 electrons, and the two across it 0.76 each on average. These counts move charge from anions to cations, so they compare only between sites with like neighbours, and to about 0.03 electron. In our tests an imbalance of under 0.2 electron followed the gradient poorly.", "The remaining notes are on the crystal's structure and ground state.", "At its size, the gap in r²SCAN is typically 20 to 40% too narrow, by our tests, and can be under half the real one."]}, "run_times": {"this_property": ["r²SCAN single point with electric field gradients (14 atoms, 7×7×7 k-mesh): 6 s on 4 vCPUs (AMD EPYC).", "r²SCAN single point (14 atoms, 7×7×7 k-mesh): 5 s on 4 vCPUs (AMD EPYC).", "Together these used 44 vCPU-seconds."]}}